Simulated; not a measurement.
{"formula": "Cs2RaBr4", "space_group": "I-42d", "property": "band gap", "method": {"name": "HSE06, without phonons or spin–orbit coupling, but for the values that name the coupling", "program": "dft"}, "notes": ["The change that spin–orbit coupling makes to the gap is from HSE06 made self-consistent with it.", "Coordinates of k are in the reciprocal axes of the conventional cell.", "The remaining notes are on the crystal's structure and ground state.", "Nearly all the compounds of Ra from which the hull is built are copies of like elements' compounds, so a missing competing phase is likelier than usual."], "structure": {"cell": {"a": 10.261, "c": 10.461}, "sites": [["Cs", "8d", 0.3873, 0.25, 0.125], ["Ra", "4a", 0, 0, 0], ["Br", "16e", 0.0724, 0.1802, 0.286]], "relaxed_in": "r²SCAN+rVV10", "starting_structure": "a guess, made by putting other elements into another crystal's structure, with its cell estimated from like compounds, by learned potentials and a fit to DFT's volumes"}, "values": {"band_gap_eV": 5.31, "gap_type": "indirect, but nearly direct", "valence_top_at": "zone-boundary point k = (0, 0, 1)", "conduction_bottom_at": "Γ", "least_direct_gap_eV": 5.34, "least_direct_gap_at": "Γ", "band_gap_with_spin_orbit_eV": 5.19, "gap_type_with_spin_orbit": "direct, or nearly so", "least_direct_gap_with_spin_orbit_eV": 5.19}, "ground_state": {"method": "r²SCAN+rVV10", "program": "dft", "energy_above_hull_meV_per_atom": 16, "band_gap_eV": 4.75, "band_gap_with_spin_orbit_eV": 4.65, "magnetic_order": "none"}, "notes_on_the_results": {"on_the_method": {"known_error": "In our tests on ten ionic halides to which it gave 4 to 6 eV, HSE06 was 1.1 to 2.6 eV narrower than the measured band gap."}}, "run_times": {"this_property": ["HSE06 single point with band energies (14 atoms, 16 k-points, bands at 3 k-points): 46 s on 32 vCPUs (Intel Xeon).", "HSE06 single point (14 atoms, 2×2×2 k-mesh): 19 s on 16 vCPUs (Intel Xeon).", "HSE06+SOC single point (14 atoms, 2×2×2 k-mesh): 4.3 min on 32 vCPUs (Intel Xeon).", "Together these used 2.8 vCPU-hours."]}}